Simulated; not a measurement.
{"formula": "BaAg2Sb2", "space_group": "P4/nmm", "property": "orbital make-up of the electronic states", "method": {"name": "r²SCAN+rVV10, with Löwdin's projections of the states", "program": "our DFT code", "known_error": "In our tests on 61 crystals, our DFT code and VASP agreed within 0.05 eV on a centre and 1 point on a share nine times in ten, but another choice of orbitals often changes a share by 10 to 60% of itself, and typically moves a centre by 0.1 eV, or by 0.3 for an early metal's d and 0.7 for a metal's p."}, "notes": ["Our DFT code projects the states on free atoms' orbitals, made orthogonal by Löwdin's method, and our own script averages over energy, so counts and shares are approximate.", "A shell's centre is the mean energy of the middle 80% of its filled states, over all its element's atoms, and its marks are the means around their 10% and 90% points. Its count includes its share of the bonds, so a formally empty shell has one too.", "Energies are from the Fermi level, and states are counted down to −12 eV, or −17 for Ba 5p, Sb 5s and Sb 5p. A shell may have gaps between its marks, so its centre is a mean and needn't be a level. Weight in a distant band can pull a mark far out, and the centre too.", "Densities of states are of both spins, and are converged to about 5%, except beside narrow peaks and in dips. Those at the Fermi level are averaged over about 0.1 eV, so beside a steep edge they take in its tail.", "The rest of the states lies in shells that aren't named, such as most elements' outer s, or in no orbital, as between the atoms. Most metals' empty p shells aren't projected on, so their neighbours' counts and shares take in part of that weight.", "The empty d shell of Ba is projected on for the shares, and not for the counts.", "The d shell of Ba is wide enough to take in part of the neighbours' states, so its weight at the Fermi level can be too high.", "These states are calculated without spin–orbit coupling, which would split Ba 5p and Sb 5p."], "structure": {"origin_choice": 2, "cell": {"a": 4.809, "c": 11.583}, "sites": [["Ba", "2c", 0.25, 0.25, 0.2426], ["Ag", "2a", 0.75, 0.25, 0], ["Ag", "2c", 0.25, 0.25, 0.6335], ["Sb", "2b", 0.75, 0.25, 0.5], ["Sb", "2c", 0.25, 0.25, 0.8684]], "relaxed_in": "r²SCAN+rVV10", "starting_structure": "a calculated one from the Open Quantum Materials Database"}, "values": {"filled_shells": {"Ba 5p": {"electrons_per_atom": 6.0, "centre_eV": -13.74, "lower_mark_eV": -13.8, "upper_mark_eV": -13.4}, "Ag 4d": {"electrons_per_atom": 9.8, "centre_eV": -4.91, "lower_mark_eV": -5.6, "upper_mark_eV": -3.7}, "Sb 5s": {"electrons_per_atom": 1.8, "centre_eV": -9.27, "lower_mark_eV": -10.7, "upper_mark_eV": -4.0}, "Sb 5p": {"electrons_per_atom": 4.1, "centre_eV": -2.63, "lower_mark_eV": -5.7, "upper_mark_eV": -0.6}}, "states_at_the_fermi_level_per_eV_per_atom": 0.33, "mean_states_per_eV_per_atom_in_ranges_from_the_fermi_level": {"−1.5 to 0 eV": 0.49, "−0.3 to 0 eV": 0.4, "0 to 0.3 eV": 0.26, "0 to 1.5 eV": 0.16}, "shares_at_the_fermi_level_percent": {"Sb 5p": 66, "Ba 5d": 14, "Ag 4d": 12, "Sb 5s": 4, "the rest": 5}, "states_at_the_fermi_level_per_eV_per_atom_of_its_element": {"Ba 5d": 0.22, "Ag 4d": 0.094, "Sb 5s": 0.029, "Sb 5p": 0.54}}, "ground_state": {"method": "r²SCAN+rVV10", "program": "our DFT code", "energy_above_hull_meV_per_atom": 6, "magnetic_order": "none"}, "notes_on_the_results": {"notes": ["Within 1.5 eV of the Fermi level the density of states, per eV and atom and averaged over about 0.1 eV, is highest (0.65) at the lower end of that range. Within 1.5 eV of the Fermi level it is lowest (0.10) at +0.70 eV.", "The remaining notes are on the crystal's structure and ground state.", "The crystal lies 6 meV per atom above another structure of this formula, one from our own calculations in space group C2/m."]}, "run_times": {"this_property": ["Our DFT code, r²SCAN+rVV10 single point with density of states, 2 runs (10 atoms, 192 k-points, 1,176-point k-mesh for the density of states): 26 to 27 s each on 16 vCPUs (AMD EPYC).", "Of these, the runs added for the analysis of the shells (methods run: r²SCAN+rVV10) used 7.2 vCPU-minutes.", "Of these, the runs added for the analysis of the Fermi level (methods run: r²SCAN+rVV10) used 6.9 vCPU-minutes.", "A calculation may also rest on runs that weren't added for it."]}}